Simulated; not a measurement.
{"formula": "BaSnO3", "space_group": "P2_1/c", "property": "spin–orbit splittings at the band edges", "method": {"name": "r²SCAN with spin–orbit coupling", "program": "dft", "known_error": "In our tests on 11 semiconductors with no atom heavier than tellurium, r²SCAN's split-off energies were typically 5% under the measured ones (in Carrier and Wei, arXiv:cond-mat/0403409), while its gaps are usually too narrow, and its spin splittings have had only one test against measurement (Sakano et al., arXiv:1205.3005)."}, "notes": ["The bands, and so the gap, were made self-consistent with spin–orbit coupling, with no atom moved.", "The crystal has an inversion, which with time reversal keeps every level twofold, so no band's spins are split.", "The remaining notes are on the crystal's structure and ground state.", "The gap in r²SCAN is typically 20 to 30% too narrow, by our tests."], "values": {"r²SCAN_gap_without_the_coupling_eV": 3.13, "r²SCAN_gap_with_the_coupling_eV": 3.12, "valence_top_at": "Γ", "conduction_bottom_at": "Γ", "valence_spin_splitting_meV": 0, "valence_spin_splitting_coefficient_α_eV_Å": 0, "conduction_spin_splitting_meV": 0, "conduction_spin_splitting_coefficient_α_eV_Å": 0}, "measured": ["Measured on BaSnO3 (cubic perovskite, Pm-3m): band gap 2.99 eV (single crystal, 298 K, indirect, melt-grown, undoped, optical absorption).", "Measured on BaSnO3 (perovskite, Pm-3m): band gap 3.1 eV."], "structure": {"cell": {"a": 7.076, "b": 5.537, "c": 7.797, "beta": 97.66}, "sites": [["Ba", "4e", 0.1207, 0.2304, 0.1743], ["Sn", "4e", 0.4173, 0.7428, 0.5722], ["O", "4e", 0.1456, 0.6876, 0.0939], ["O", "4e", 0.3254, 0.0788, 0.9463], ["O", "4e", 0.4466, 0.5674, 0.8327]], "relaxed_in": "r²SCAN", "starting_structure": "a calculated one from the Alexandria database"}, "ground_state": {"method": "r²SCAN", "program": "dft", "energy_above_hull_meV_per_atom": 118, "magnetic_order": "none"}, "notes_on_the_results": {"notes": ["Without the coupling, neither edge is a threefold level that lies clear of the other bands, so no split-off energy is given.", "The remaining notes are on the crystal's structure and ground state.", "The crystal lies 118 meV per atom above another structure of this formula, a measured one (COD 1538370) in space group Pm-3m."]}, "run_times": {"this_property": ["r²SCAN+SOC single point with band energies (20 atoms, 36 k-points, with a search for the band edges over many further k-points): 18 s on 16 vCPUs (AMD EPYC)."]}}